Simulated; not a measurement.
{"formula": "CeMgZn2", "space_group": "Fm-3m", "property": "phonon-limited electrical resistivity", "method": {"name": "An attempt at harmonic phonons and their coupling to each spin's electrons by linear response in PBEsol, without spin–orbit coupling", "program": "dft", "known_error": "It leaves out magnons and disorder of the spins, and in our tests it gave 0.24 to 0.79 times the measured resistivities of seven magnets that are ordered at 300 K, and Fe's current a polarisation of 21%, against 77% measured in a film (arXiv:2412.20531), but no crystal in those tests has f electrons among its bands."}, "notes": ["It's in PBEsol since we don't run r²SCAN's linear response on magnets.", "The remaining notes are on the crystal's structure and ground state.", "r²SCAN leaves the 4f electron of trivalent Ce at the Fermi level, which can make an insulator a metal. A partly filled 4f shell has several states in r²SCAN, and a calculation can end in one that is up to 0.1 eV per atom above the lowest.", "r²SCAN can give a metal moments that are too large, or that the real one lacks, and can choose the wrong order."], "caution": "The crystal's structure or ground state is in some doubt; see the notes after the results.", "structure": {"cell": {"a": 6.962}, "sites": [["Ce", "4a", 0, 0, 0], ["Mg", "4b", 0.5, 0.5, 0.5], ["Zn", "8c", 0.25, 0.25, 0.25]], "relaxed_in": "r²SCAN", "starting_structure": "a measured one from the Crystallography Open Database"}, "values": {"resistivity_300K_microohm_cm": null}, "ground_state": {"method": "r²SCAN", "program": "dft", "energy_above_hull_meV_per_atom": 0, "magnetic_order": "ferromagnetic", "kind_of_order_is_decided_in_this_method": false}, "notes_on_the_results": {"notes": ["No value is given. PBEsol loses its moments, so the response would be of another state than the ground state's. Either state may be the real one. PBEsol treats the f electrons of Ce as ordinary band electrons, which is wrong where they are nearly localised.", "The remaining notes are on the crystal's structure and ground state.", "The magnetic order is undecided, since an order that lay near or below parallel spins in rougher runs has no final run on this structure."]}, "run_times": {"this_property": ["PBEsol single point (16 atoms, 32 k-points, spin-polarised): 13 s on 4 vCPUs (Intel Xeon).", "PBEsol single point (16 atoms, 288 k-points, spin-polarised): 15 s on 16 vCPUs (Intel Xeon).", "PBEsol relaxation (16 atoms, 147 k-points, spin-polarised, 4 steps): 12 s on 16 vCPUs (AMD EPYC).", "Together these used 8.1 vCPU-minutes."]}}